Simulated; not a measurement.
{"formula": "InVF4", "space_group": "C2/c", "property": "Bader charges", "method": {"name": "r²SCAN+U (U = 1 eV on V), with Bader's analysis of the density", "program": "our DFT code", "known_error": "In our tests on over 100 crystals, our DFT code's and VASP's mean charges of an element differed by 0.01 e in the median, and by about 0.3 e at most, in perchlorates, where our DFT code's match a calculation with all the electrons."}, "notes": ["A Bader charge is not an oxidation state: in a salt it's usually smaller, and in an alloy it also counts how the atoms share the space.", "Our own script averages the atoms' charges, and gives any maximum of the density on a bond between two like atoms of a non-metal or metalloid to those atoms.", "The remaining notes are on the crystal's structure and ground state.", "In our tests on five chlorides and bromides, the gap in r²SCAN with a U was up to 1.5 eV too narrow. We have tested no fluoride, whose gap may be several eV too narrow.", "r²SCAN+U can choose the wrong magnetic order, or give one to a crystal that really has none."], "structure": {"cell": {"a": 13.287, "b": 5.118, "c": 5.466, "beta": 107.52}, "sites": [["In", "4e", 0, 0.2329, 0.25], ["V", "4c", 0.25, 0.25, 0], ["F", "8f", 0.1106, 0.3847, 0.9284], ["F", "8f", 0.2089, 0.0555, 0.6817]], "relaxed_in": "r²SCAN+U (U = 1 eV on V)", "starting_structure": "a calculated one from the Alexandria database"}, "values": {"mean_charges_e": {"In": 0.93, "V": 2.14, "F": -0.77}, "mean_basin_volumes_Å3": {"In": 25.8, "V": 7.8, "F": 13.8}}, "ground_state": {"method": "r²SCAN+U", "program": "our DFT code", "energy_above_hull_meV_per_atom": 0, "magnetic_order": "antiferromagnetic"}, "run_times": {"this_property": ["Our DFT code, r²SCAN+U single point with Bader charges (12 atoms, 243 k-points, spin-polarised): 30 s on 16 vCPUs (AMD EPYC)."]}}